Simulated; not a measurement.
{"formula": "Y3Sc3RuBi2", "space_group": "P-62m", "property": "plasma frequency and Fermi velocity", "method": {"name": "r²SCAN+rVV10", "program": "The DFT code and BoltzTraP2 26.3.1", "known_error": "In our tests on 28 metals, its plasma frequencies missed the measured ones by 13% in the median and were mostly too high, most of all in the magnets Fe and FeSn, at 1.7 and 2.6 times the measured."}, "notes": ["BoltzTraP2 interpolated the bands from 228 irreducible k-points. The sums over the Fermi surface are at 300 K, without spin–orbit coupling. The plasma frequency is Drude's, unscreened. All electrons are taken to have one mean free path λ, which isn't calculated. Correlations that make electrons heavier are left out.", "These are the figures of the magnetic order that is given, and can change much with that order."], "caution": "The crystal's structure or ground state is in some doubt; see the notes after the results.", "structure": {"cell": {"a": 7.941, "c": 4.179}, "sites": [["Y", "3f", 0.3922, 0, 0], ["Sc", "3g", 0.7767, 0, 0.5], ["Ru", "1a", 0, 0, 0], ["Bi", "2d", "1/3", "2/3", 0.5]], "relaxed_in": "r²SCAN+rVV10", "starting_structure": "a calculated one from the Open Quantum Materials Database"}, "values": {"plasma_frequency_eV": 1.87, "rms_fermi_velocity_1e5_m_per_s": 2.11, "resistivity_times_mean_free_path_1e-16_ohm_m2": 32.3, "lowest_plasma_frequency_eV": 1.81, "highest_plasma_frequency_eV": 1.98, "resistivity_times_mean_free_path_along_best_axis_1e-16_ohm_m2": 27.0, "resistivity_times_mean_free_path_along_worst_axis_1e-16_ohm_m2": 35.9, "spin_polarisation_of_current_percent": 23}, "ground_state": {"method": "r²SCAN+rVV10", "program": "dft", "energy_above_hull_meV_per_atom": 0, "magnetic_order": "ferromagnetic", "kind_of_order_is_decided_in_this_method": false}, "notes_on_the_results": {"notes": ["The plasma frequency is 1.81 eV in the ab plane and 1.98 along c, with a root mean square of 1.87.", "The resistivity times λ is 35.9 × 10⁻¹⁶ Ω m² in the ab plane and 27.0 along c, with a harmonic mean of 32.3.", "The mean plasma frequency is 1.46 eV for the majority spin and 1.16 eV for the minority spin, which add in squares. In these sums the two spins have 0.53 and 0.23 states per eV and atom, with root-mean-square velocities of 1.98 and 2.39 × 10⁵ m/s. With one relaxation time, the current's spin polarisation is 23%, in favour of the majority spin.", "The remaining notes are on the crystal's structure and ground state.", "The magnetic order is undecided, since no order with opposed spins was tried. DFT often gives a metal weak moments that the real one lacks, so this one's may not be real."]}, "run_times": {"this_property": ["r²SCAN+rVV10 single point with band energies, 5 runs (9 atoms, 588 k-points, spin-polarised): from 33 s (bands at 108 k-points) to 81 s (bands at 320 k-points) on 16 vCPUs (AMD EPYC), summing to 5.1 min.", "BoltzTraP2, band interpolation and Boltzmann transport, 3 runs (9 atoms): from 6 s (14 bands, 42 irreducible k-points) to 7 s (15 bands, 228 irreducible k-points) on 4 vCPUs (AMD EPYC), summing to 19 s.", "Together these used 83 vCPU-minutes."]}}